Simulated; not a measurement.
{"formula": "Nb3ZnN", "space_group": "Cmcm", "property": "electric field gradients and quadrupole couplings", "method": {"name": "r²SCAN", "program": "dft", "known_error": "In our tests on 74 crystals, 83 quadrupole couplings of various elements lay typically 10% from the measured ones, and within 25% four times in five, though small ones can be far off."}, "notes": ["The gradients are for atoms at rest. Vzz is the tensor's principal value of largest size. A coupling is the size of eQVzz/h, for the isotope's tabulated quadrupole moment Q (Stone, IAEA, INDC(NDS)-0833, 2021). A site's number counts its element's sites in the structure's order."], "caution": "Some of these results are doubtful; see the notes after them.", "values": {"sites": {"Nb1": {"Vzz_1e21_V_per_m2": 9.12, "asymmetry": 0.18, "Vzz_axis": "along b", "isotope": "93Nb", "quadrupole_coupling_size_MHz": 70.5, "highest_NQR_line_MHz": 11.7}, "Nb2": {"Vzz_1e21_V_per_m2": -2.61, "asymmetry": 0.75, "Vzz_axis": "at 57° to its shortest bond (to N)", "isotope": "93Nb", "quadrupole_coupling_size_MHz": 20.2, "highest_NQR_line_MHz": 3.21}, "Zn": {"Vzz_1e21_V_per_m2": -3.72, "asymmetry": 0.82, "isotope": "67Zn", "quadrupole_coupling_size_MHz": 11.0, "highest_NQR_line_MHz": 2.99}, "N": {"Vzz_1e21_V_per_m2": -1.29, "asymmetry": 0.49, "isotope": "14N", "quadrupole_coupling_size_MHz": 0.637, "highest_NQR_line_MHz": 0.556}}}, "structure": {"cell": {"a": 3.23, "b": 10.693, "c": 8.359}, "sites": [["Nb", "4c", 0, 0.0474, 0.25], ["Nb", "8f", 0, 0.3677, 0.0483], ["Zn", "4c", 0, 0.744, 0.25], ["N", "4a", 0, 0, 0]], "relaxed_in": "r²SCAN", "starting_structure": "a calculated one from the Alexandria database"}, "ground_state": {"method": "r²SCAN", "program": "dft", "energy_above_hull_meV_per_atom": 60, "magnetic_order": "none"}, "notes_on_the_results": {"notes": ["By Löwdin's projections, Nb1's d orbitals hold 4.33 electrons, and dxy + dx²−y² − (dxz + dyz)/2 − dz² is −0.09, with z along the axis of Vzz; Nb2's d orbitals hold 4.33 electrons, and dxy + dx²−y² − (dxz + dyz)/2 − dz² is −0.04, with z along the axis of Vzz. These counts move charge from anions to cations, so they compare only between sites with like neighbours, and to about 0.03 electron. A positive imbalance makes Vzz more positive, but uneven p orbitals, which aren't counted, often outweigh it.", "At Zn and N, a coarser mesh of k-points may change the gradient by up to a quarter, or by 0.04 × 10²¹ V/m² where it is small.", "Where the asymmetry is near 1, Vzz's sign and axis say little."]}, "run_times": {"this_property": ["r²SCAN single point with electric field gradients, 2 runs (10 atoms): 13 s (1,280 k-points) and 21 s (2,880 k-points) on 16 vCPUs (AMD EPYC).", "r²SCAN single point (10 atoms, 600 k-points): 36 s on 4 vCPUs (AMD EPYC).", "Together these used 11 vCPU-minutes."]}}